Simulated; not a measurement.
{"reaction": "[Si(C₆H₄O₂)(OH)₃]⁻ + C₆H₆O₂ ⇌ [Si(C₆H₄O₂)₂(OH)]⁻ + 2 H₂O", "what": "Exchange of hydroxide, oxide or water for C₆H₆O₂, to give Si(IV) with 2 × catecholate, at a net charge of −1", "ligand": {"name": "catecholate", "as_a_neutral_molecule": "C₆H₆O₂", "SMILES_without_its_movable_protons,_and_with_its_donors_numbered": "[O-:1]c1ccccc1[O-:2]"}, "about": "An equilibrium in water at 25 °C and infinite dilution, of the sort that decides what wet etches, cleans and polishes dissolve and keep in solution. A complex here has one central atom, and is given in its lowest form found, with whatever number of bound waters that has. Ions and ligands are crossed to fill series, so many of these species would really precipitate, polymerise or react further, or form too slowly to be seen, and none of that is considered.", "series": ["Exchange of hydroxide, oxide or water for C₆H₆O₂, to give M(IV) with 2 × catecholate, at a net charge of −1", "Exchange of hydroxide, oxide or water for L, with a charge of 0, to give Si(IV) with 2 × L, at a net charge of −1", "Exchange of hydroxide, oxide or water for C₆H₆O₂, to give Si(IV) with n × catecholate, at a net charge of −1", "Exchange of hydroxide, oxide or water for C₆H₆O₂, to give Si(IV) with 2 × catecholate, at a net charge of q"], "method": {"solvent": "There are two models of the water, both inside a continuum. The fuller one gives each solute 12 explicit outer waters, beyond any that are bound to its centre. The other has no outer waters. The continuum has no hydrogen bonds, and hydrates small or highly charged ions too weakly, so without outer waters a reaction that neutralises charge is often too favourable by many powers of ten.", "structures": "The learned potential OrbMol-v2, with a cheap continuum and corrections from DFT, searched the number of bound waters, the donors, the protons' places, the shape and the conformation. The lowest forms were then relaxed in B3LYP-D4 by PySCF, in C-PCM water with SMD's radii, with def2-SVP on H to F, def2-TZVP on heavier atoms (less the main groups' f functions), and diffuse functions on N, chalcogens and halogens. They were ranked by their free energy in ωB97M-V, the main method, less 8 kJ/mol for each bound water, which is our estimate of its gain from outer waters. The lowest was given outer waters, as were any close second and any likely form with one or two more bound waters, which may last only among outer ones. The lowest of those was then taken, by that method and the potential's vibrations, or by DFT's own where those were in doubt. It's used in every method. The model with no outer waters uses the form from which that cluster was begun, which needn't be its own lowest. Except under its clusters, a species is described below as it is with no outer waters.", "outer_waters": "The learned potential searched about 250 arrangements of the outer waters on that form, and B3LYP-D4 relaxed the whole of the likeliest cluster in which the solute keeps its protons and ligands. Its vibrations are from one-sided differences of DFT's forces, less the potential's estimate of their anharmonic error. A solute X has the chemical potential of X(H₂O)₁₂, less that of (H₂O)₁₂ at a twelfth of the liquid's concentration. One minimum so stands for the liquid's many arrangements. Bound waters may come off as it relaxes, which leaves more than 12 outer ones, and those further ones are subtracted at water's own chemical potential. The solute's conformation isn't searched again among the waters, so it may keep an inner hydrogen bond that they would really open. A free ligand, or an ion with only water's ligands, usually has the mean of two or three independent searches. Any CCSD(T) value with outer waters is ωB97M-V's, plus what CCSD(T) changes in the reaction without them, in which each proton is for this counted as H₃O⁺ less H₂O. There is none if a species has another form among the waters.", "free_energies": "All methods share the terms for nuclear motion: a rigid rotor with B3LYP-D4's unscaled harmonic vibrations, from differences of its forces, with Grimme's free-rotor entropy for modes under about 100 cm⁻¹. Small imaginary wavenumbers, which waters' nearly free turns often give, count as real. The terms include the spin's multiplicity and the symmetry number, which for a complex and its clusters is that of its donors on the nearest ideal polyhedron, halved if it's chiral and its ligand isn't. A linear complex has the whole molecule's, if that is larger. Other forms, conformers and orbital degeneracy aren't counted. Solutes are at 1 mol/L, and water is the pure liquid.", "energies": "Final energies are single points by PySCF, in the def2-TZVPD basis with density fitting, in SMD's continuum of water at 25 °C, with SMD18's radii for Br and I and at least 2 Å for each metal. Elements past Kr have def2's scalar-relativistic core potentials, and there is no other relativity, no spin–orbit coupling and no counterpoise correction. The second continuum is C-PCM, with 1.2 times the van der Waals radii (1.32 Å for H, and at least 2.4 Å for metals) and no surface tensions. The values in a vacuum are on the same structures. There most ions with two or more negative charges don't bind their last electrons, which only the basis holds in. CCSD(T) is a composite estimate of its basis limit in a vacuum, with ωB97M-V's solvation energy added: Hartree–Fock in quadruple zeta, MP2's correlation extrapolated from triple and quadruple zeta (both by PySCF), and Psi4's DLPNO-CCSD(T) less its local MP2 in triple zeta, with its normal cut-offs, but for a tight one on pairs and looser ones on triples. The bases are jun-cc-pV(n+d)Z for H, B to F and Al to Cl, cc-pwCVnZ for the d block, and aug-cc-pwCVnZ less its highest diffuse shell for the heavier p block, with core potentials from Cu on. The d block's outer cores and the heavier p block's d shells are correlated, and other cores are frozen. On 14 small reactions of ours, the local approximation was 0.014 eV (0.6% of their mean size) from canonical CCSD(T) on average, and at most 0.04 eV (3%), and bound every complex a little too weakly.", "water": "With outer waters, a water molecule's chemical potential is the step from (H₂O)₁₂ to (H₂O)₁₃, by the means of about 16 searches of each. Without them, it's that of one molecule in the continuum, at 55.34 mol/L.", "properties": "Charges, spins and Wiberg's bond orders are of ωB97M-V's orbitals in SMD, in intrinsic atomic orbitals that are built on the free atoms' Hartree–Fock orbitals. The frontier levels are that calculation's too, where the lowest empty one is often a diffuse state, and the dipole is about the centre of mass.", "tests": "Of 464 species that were searched again with twice the starts, 13 came out over 14 kJ/mol lower with outer waters, which is 2.5 powers of ten in a constant, and 13 as much higher. The largest fall was 25 kJ/mol. Of 925 searches of outer waters on ions that had several, 1 ended over 25 kJ/mol above their middle one, or the lower of two. Such a stray is left out, but wouldn't be noticed in a complex with a ligand, which nearly always has only one. In 189 reactions with no outer waters, ωB97M-V/def2-QZVPPD was 2.9 kJ/mol from the main method on average (4.2% of their free energies' mean size). In 189 reactions with no outer waters, ωB97M-V by Psi4 was 0.9 kJ/mol from the main method on average (1.3% of their free energies' mean size).", "runs": "The runs below include those on rival forms, whose warnings needn't apply to the forms that are used."}, "results": [{"model": "with 12 outer waters", "equation": "[Si(C₆H₄O₂)(OH)₃]⁻ + C₆H₆O₂ ⇌ [Si(C₆H₄O₂)₂(OH)]⁻ + 2 H₂O", "known_error": "We found too few measured constants of this sort to check it. As a rough guide, this is the check of our binding constants. Against 553 binding constants that were measured, or follow from measured constants, ωB97M-V's values with 12 outer waters were 2.5 powers of ten off on average (50% of their mean size), with a mean error of +1.8.", "scatter": "Independent searches of one solute's outer waters scatter by about 6 kJ/mol, which here is a standard deviation of about 1.5 in the value.", "log₁₀ K of exchange": {"ωB97M-V": 2.9, "PBE0-D3(BJ)": 4.2, "r²SCAN-D4": 2.3, "CCSD(T)": 3.5}, "agreement": "The 4 methods agree in sign, and span 1.9, or 66% of ωB97M-V's value. They share the structures and the model of the water, whose errors aren't in that spread."}, {"model": "with no outer waters", "equation": "[Si(C₆H₄O₂)(OH)₃]⁻ + C₆H₆O₂ ⇌ [Si(C₆H₄O₂)₂(OH)]⁻ + 2 H₂O", "known_error": "We found too few measured constants of this sort to check it. As a rough guide, this is the check of our binding constants. Against 553 binding constants that were measured, or follow from measured constants, ωB97M-V's values with no outer waters were 9.3 powers of ten off on average (185% of their mean size), with a mean error of +9.3.", "log₁₀ K of exchange": {"ωB97M-V": 4.8, "PBE0-D3(BJ)": 4.8, "r²SCAN-D4": 4.2, "LC-ωPBE-D3(BJ)": 5.4, "CCSD(T)": 5.4}, "agreement": "The 5 methods agree in sign, and span 1.2, or 25% of ωB97M-V's value. They share the structures and the model of the water, whose errors aren't in that spread.", "in_another_continuum": {"ωB97M-V in C-PCM": 5.4}}], "free_energy's_parts_kJ_per_mol": {"ωB97M-V energy in a vacuum": -25.7, "ωB97M-V SMD solvation": 9.0, "B3LYP-D4 nuclear motion, with spin and symmetry": -10.5, "total with no outer waters": -27.2, "ωB97M-V change to the model with outer waters": 10.7, "total with 12 outer waters": -16.5}, "species": [{"species": "[Si(C₆H₄O₂)(OH)₃]⁻", "spin": "singlet", "coordination_number": 5, "shape": "trigonal bipyramidal", "opposite_each_other": ["OH and phenolic O of C₆H₄O₂"], "bonds_to_the_centre": [{"donor": "phenolic O of C₆H₄O₂", "B3LYP-D4_lengths_Å": [1.732, 1.873], "ωB97M-V_bond_orders": [0.6, 0.47]}, {"donor": "OH", "B3LYP-D4_lengths_Å": [1.68, 1.684, 1.717], "ωB97M-V_bond_orders": [0.69, 0.69, 0.61]}], "ωB97M-V_charges_e": {"Si": 1.86, "C₆H₄O₂": -1.23, "OH, on average": -0.55}, "most_positive_proton": {"on": "O", "ωB97M-V_charge_e": 0.401, "B3LYP-D4_bond_length_Å": 0.968}, "ωB97M-V_levels_eV": {"highest filled": -7.741, "lowest empty": 0.821}, "ωB97M-V_dipole_D": 8.33, "ωB97M-V_SMD_solvation_energy_kJ_per_mol": -249.6, "CCSD_T1_diagnostic": 0.0127, "B3LYP-D4_zero_point_energy_kJ_per_mol": 346.0, "symmetry_number": 1, "searched": {"relaxations by the learned potential": 528, "constitutions ranked by DFT": 33, "forms that DFT began to relax": 9}, "its_clusters_with_outer_waters": [{"hydrogen_bonds_given_to_the_outer_waters": 3, "hydrogen_bonds_taken_from_them": 7, "ωB97M-V_charge_on_them_e": -0.29, "B3LYP-D4_bonds_to_the_centre_Å": {"phenolic O of C₆H₄O₂": [1.73, 1.852], "OH": [1.665, 1.684, 1.729]}, "ωB97M-V_chemical_potential_less_that_with_no_outer_waters_kJ_per_mol": 0.6}]}, {"species": "C₆H₆O₂", "spin": "singlet", "the_ligands'_movable_protons_are_on": {"phenolic O": 2}, "most_positive_proton": {"on": "O", "ωB97M-V_charge_e": 0.426, "B3LYP-D4_bond_length_Å": 0.97}, "ωB97M-V_most_negative_donor's_charge_e": -0.57, "ωB97M-V_levels_eV": {"highest filled": -8.312, "lowest empty": 1.026}, "ωB97M-V_dipole_D": 3.54, "ωB97M-V_SMD_solvation_energy_kJ_per_mol": -33.1, "CCSD_T1_diagnostic": 0.0114, "B3LYP-D4_zero_point_energy_kJ_per_mol": 284.4, "symmetry_number": 1, "searched": {"relaxations by the learned potential": 132, "constitutions ranked by DFT": 1, "forms that DFT began to relax": 2}, "its_clusters_with_outer_waters": [{"hydrogen_bonds_given_to_the_outer_waters": 2, "hydrogen_bonds_taken_from_them": 3, "ωB97M-V_charge_on_them_e": 0.05, "ωB97M-V_chemical_potential_less_that_with_no_outer_waters_kJ_per_mol": 5.6}, {"hydrogen_bonds_given_to_the_outer_waters": 2, "hydrogen_bonds_taken_from_them": 3, "ωB97M-V_charge_on_them_e": 0.03, "ωB97M-V_chemical_potential_less_that_with_no_outer_waters_kJ_per_mol": 10.7}, {"hydrogen_bonds_given_to_the_outer_waters": 2, "hydrogen_bonds_taken_from_them": 3, "ωB97M-V_charge_on_them_e": 0.04, "ωB97M-V_chemical_potential_less_that_with_no_outer_waters_kJ_per_mol": 4.7}]}, {"species": "[Si(C₆H₄O₂)₂(OH)]⁻", "spin": "singlet", "coordination_number": 5, "shape": "trigonal bipyramidal", "opposite_each_other": ["phenolic O of C₆H₄O₂ and phenolic O of C₆H₄O₂"], "bonds_to_the_centre": [{"donor": "phenolic O of C₆H₄O₂", "B3LYP-D4_lengths_Å": [1.718, 1.719, 1.777, 1.79], "ωB97M-V_bond_orders": [0.62, 0.62, 0.53, 0.53]}, {"donor": "OH", "B3LYP-D4_lengths_Å": [1.668], "ωB97M-V_bond_orders": [0.71]}], "ωB97M-V_charges_e": {"Si": 1.86, "C₆H₄O₂, on average": -1.17, "OH": -0.51}, "most_positive_proton": {"on": "O", "ωB97M-V_charge_e": 0.408, "B3LYP-D4_bond_length_Å": 0.968}, "ωB97M-V_levels_eV": {"highest filled": -7.845, "lowest empty": 0.873}, "ωB97M-V_dipole_D": 2.59, "ωB97M-V_SMD_solvation_energy_kJ_per_mol": -212.1, "CCSD_T1_diagnostic": 0.0128, "B3LYP-D4_zero_point_energy_kJ_per_mol": 504.7, "symmetry_number": 1.0, "searched": {"relaxations by the learned potential": 792, "constitutions ranked by DFT": 42, "forms that DFT began to relax": 12}, "other_forms": [{"form": "[Si(C₆H₄O₂)(C₆H₅O₂)(OH)₂]⁻", "spin": "singlet", "shape": "trigonal bipyramidal", "donors": {"phenolic O of C₆H₄O₂": 2, "phenolic O of C₆H₅O₂": 1, "OH": 2}, "the_ligands'_movable_protons_are_on": {"phenolic O": 1}, "free_energy_above_it_with_no_outer_waters_kJ_per_mol": {"ωB97M-V": 28.3, "PBE0-D3(BJ)": 28.3, "r²SCAN-D4": 25.5, "LC-ωPBE-D3(BJ)": 31.6}}], "B3LYP-D4_harmonic_wavenumbers_cm⁻¹": "23 68 75 114 210 217 226 268 272 310 314 368 426 429 438 457 473 528 558 582 583 598 602 615 648 692 714 758 758 760 762 770 824 844 858 873 874 875 893 931 949 951 992 994 1030 1030 1104 1106 1146 1146 1214 1233 1274 1285 1297 1298 1396 1396 1488 1489 1518 1524 1645 1647 1652 1654 3176 3176 3186 3186 3194 3194 3200 3200 3809", "B3LYP-D4_atoms_Å": "Si 0.000 0.000 0.000; O -1.403 -0.985 -0.469; C -2.299 -1.108 0.529; C -3.530 -1.757 0.474; C -4.323 -1.784 1.636; C -3.890 -1.176 2.818; C -2.646 -0.520 2.872; C -1.870 -0.496 1.722; O -0.642 0.085 1.592; H -3.862 -2.232 -0.452; H -5.292 -2.290 1.609; H -4.519 -1.208 3.711; H -2.293 -0.040 3.788; O 1.462 0.840 0.602; C 2.597 0.206 0.248; C 3.902 0.619 0.503; C 4.960 -0.193 0.055; C 4.711 -1.387 -0.629; C 3.392 -1.804 -0.886; C 2.354 -0.997 -0.443; O 1.021 -1.245 -0.598; H 4.090 1.553 1.039; H 5.990 0.119 0.246; H 5.546 -2.005 -0.969; H 3.181 -2.734 -1.419; O -0.425 1.221 -1.054; H 0.206 1.955 -1.070", "its_clusters_with_outer_waters": [{"hydrogen_bonds_given_to_the_outer_waters": 1, "hydrogen_bonds_taken_from_them": 5, "ωB97M-V_charge_on_them_e": -0.2, "B3LYP-D4_bonds_to_the_centre_Å": {"phenolic O of C₆H₄O₂": [1.717, 1.731, 1.774, 1.774], "OH": [1.666]}, "ωB97M-V_chemical_potential_less_that_with_no_outer_waters_kJ_per_mol": 0.1}], "the_first_cluster's_B3LYP-D4_atoms_Å": "Si 0.000 0.000 0.000; O -0.814 -1.466 -0.369; C -1.902 -1.701 0.416; C -2.835 -2.713 0.243; C -3.899 -2.792 1.161; C -4.004 -1.877 2.213; C -3.052 -0.855 2.384; C -2.004 -0.780 1.473; O -0.994 0.123 1.464; H -2.739 -3.419 -0.584; H -4.649 -3.578 1.045; H -4.837 -1.953 2.917; H -3.128 -0.138 3.204; O 1.367 0.430 0.971; C 2.562 0.372 0.306; C 3.795 0.756 0.810; C 4.908 0.674 -0.048; C 4.767 0.214 -1.361; C 3.513 -0.183 -1.860; C 2.417 -0.095 -1.009; O 1.138 -0.413 -1.298; H 3.887 1.123 1.834; H 5.892 0.976 0.321; H 5.643 0.159 -2.013; H 3.392 -0.544 -2.883; O -0.702 1.313 -0.748; H -0.233 1.698 -1.535; O -1.444 2.293 3.155; H -1.214 1.493 2.631; H -0.595 2.607 3.537; O -3.280 0.792 -1.535; H -2.388 1.069 -1.220; H -3.669 1.590 -1.922; O 2.702 3.421 -1.251; H 2.320 3.406 -0.340; H 3.421 2.770 -1.226; O -2.548 -0.914 -3.585; H -1.574 -1.085 -3.518; H -2.784 -0.329 -2.825; O 0.495 1.052 -5.104; H -0.463 1.120 -5.324; H 0.606 1.613 -4.305; O -3.903 -3.291 -3.265; H -4.212 -3.528 -4.152; H -3.414 -2.441 -3.392; O 0.166 -1.322 -3.687; H 0.355 -0.539 -4.257; H 0.554 -1.068 -2.818; O 1.477 3.306 1.260; H 0.551 3.572 1.036; H 1.422 2.330 1.290; O -2.271 1.032 -5.524; H -2.456 0.300 -4.884; H -2.546 0.689 -6.388; O -1.219 3.634 0.704; H -1.438 3.281 1.597; H -1.141 2.820 0.156; O 0.603 2.565 -2.741; H 1.413 2.873 -2.252; H 0.104 3.373 -2.932; O 1.054 3.302 4.019; H 1.319 3.436 3.079; H 0.981 4.195 4.390"}], "run_times": ["a search by a learned potential (OrbMol-v2, with a cheap continuum), with single points by B3LYP-D4 in C-PCM water in PySCF, 3 runs (3 to 25 atoms): 18 to 455 s each on 8 vCPUs (AMD EPYC).", "relaxation of the likeliest forms by B3LYP-D4 in C-PCM water, in PySCF (22 atoms): 455 s on 8 vCPUs (AMD EPYC).", "a search by a learned potential (OrbMol-v2, with a cheap continuum), with single points and forces by B3LYP-D4 in C-PCM water in PySCF, 2 runs (25 atoms): 386 to 607 s each on 8 vCPUs (AMD EPYC).", "relaxation of the likeliest forms by B3LYP-D4 in C-PCM water, in PySCF, 2 runs (3 to 14 atoms): 17 to 51 s each on 4 vCPUs (AMD EPYC).", "vibrations by B3LYP-D4 in C-PCM water, in PySCF, 2 runs (3 to 14 atoms): 5 to 352 s each on 4 vCPUs (AMD EPYC).", "def2-TZVPD single points in PySCF, in four functionals in SMD water, and in ωB97M-V also in C-PCM and a vacuum, 7 runs (3 to 22 atoms): 11 to 786 s each on 4 vCPUs (AMD EPYC, Intel Xeon).", "vibrations by B3LYP-D4 in C-PCM water, in PySCF, 3 runs (19 to 30 atoms): 273 to 1,490 s each on 16 vCPUs (AMD EPYC).", "a search for forms with more bound waters by a learned potential (OrbMol-v2, with a cheap continuum), with single points by B3LYP-D4 in C-PCM water in PySCF, 2 runs (22 to 30 atoms): 54 to 123 s each on 8 vCPUs (AMD EPYC).", "a search of outer waters by a learned potential (OrbMol-v2, with a cheap continuum), 5 runs (50 to 63 atoms): 629 to 2,204 s each on 32 vCPUs (AMD EPYC, Intel Xeon).", "relaxation with outer waters by B3LYP-D4 in C-PCM water, in PySCF, 4 runs (50 to 55 atoms): 470 to 1,468 s each on 16 vCPUs (AMD EPYC).", "vibrations with outer waters by B3LYP-D4 in C-PCM water, in PySCF, 12 runs (50 to 63 atoms): 1,084 to 3,235 s each on 32 vCPUs (AMD EPYC, Intel Xeon).", "def2-TZVPD single points in PySCF, in three functionals in SMD water, 2 runs (55 to 63 atoms): 830 to 1,506 s each on 32 vCPUs (Intel Xeon).", "def2-TZVPD single points in PySCF, in three functionals in SMD water, 3 runs (50 atoms): 753 to 996 s each on 16 vCPUs (AMD EPYC, Intel Xeon).", "a search by a learned potential (OrbMol-v2, with a cheap continuum), with single points by B3LYP-D4 in C-PCM water in PySCF (36 atoms): 926 s on 16 vCPUs (AMD EPYC).", "relaxation of the likeliest forms by B3LYP-D4 in C-PCM water, in PySCF, 2 runs (30 atoms): 468 to 700 s each on 16 vCPUs (AMD EPYC).", "a search by a learned potential (OrbMol-v2, with a cheap continuum), with single points and forces by B3LYP-D4 in C-PCM water in PySCF, 2 runs (36 atoms): 779 to 1,031 s each on 16 vCPUs (AMD EPYC, Intel Xeon).", "def2-TZVPD single points in PySCF, in four functionals in SMD water, and in ωB97M-V also in C-PCM and a vacuum, 7 runs (27 to 30 atoms): 778 to 1,530 s each on 8 vCPUs (AMD EPYC, Intel Xeon).", "relaxation with outer waters by B3LYP-D4 in C-PCM water, in PySCF (63 atoms): 1,135 s on 32 vCPUs (AMD EPYC)."]}